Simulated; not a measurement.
{"material": "amorphous SiO₂/largely crystalline HfO₂ with an oxide layer of 50% Ga and 50% Li", "family": "dipole layers between amorphous silica and largely crystalline hafnia", "design": {"dopant": "Li", "codopant": "Ga", "share": 50}, "added_cations_1e14_per_cm2": {"Ga": 3.63, "Li": 3.63}, "method": "Learned potentials made this structure. NEP89 quenched the two films, and PET-MAD relaxed them, and then, with every mass set to 25 u, melted the middle of the stack at 5000 K, held it at 3200 K for 4.5 ps, cooled it to 1400 K in 9 ps and then to 100 K, and relaxed it. r²SCAN at 500 eV (PAW, Γ point, dipole correction) then relaxed it for up to 12 steps, towards 0.12 eV/Å. Atoms tagged 0 stayed where the potentials put them, and those tagged 2 moved as one body. The undoped stacks' and crystalline oxides' values were calculated beforehand in the DFT code, with the same PAW files. A threshold shift is the vacuum step of a blank, which is the same stack with a layer of HfO₂, less this stack's.", "check_against_measurements": "This method missed its check: for six elements, differences between mean shifts were 0.32 V off, where 0.25 was allowed and predicting no change gives 0.44. That supports a large change's direction, and not its size. The other quantities are unchecked. No measured shift was compared for Ga. No measured shift was compared for Li.", "limits": "There is no silicon channel, gate metal or fixed charge, and the layer was put at the interface by hand. The potentials have no explicit long-range electrostatics. PET-MAD's energies favour large dipoles more than r²SCAN's do, so it probably exaggerates differences between layers. The slab's free faces can set its gap. The melt's height is fixed by an assumed volume for each oxide, which the added thickness mostly repeats.", "note": "This is one small glass. Its step scatters from glass to glass by 0.6 to 1.2 V, depending on the layer, so only the mean of many is a prediction. A state's shares are as the DFT code divides it among the atoms, and another division would give other shares.", "zero_of_the_shifts": "The blank only adds HfO₂ to HfO₂, which should shift nothing, yet its vacuum step lies 0.26 ± 0.05 V from that of the stack with no layer, for an unknown cause. So the zero of these shifts is unsure by about that much, and those from the blank were mostly more negative than the measured ones.", "threshold_shift_of_all_cells_V": {"mean": -0.603, "standard_error": 0.082, "cells": 127, "mean_from_the_stack_with_no_layer": -0.336}, "r2SCAN": {"vacuum_step_hafnia_less_silica_eV": -1.546, "slab_gap_eV": 2.943, "highest_filled_state_shares": {"Si": 0.05, "O": 0.93, "Hf": 0.0, "Li": 0.02, "Ga": 0.0}, "lowest_empty_state_shares": {"Si": 0.0, "O": 0.43, "Hf": 0.56, "Li": 0.0, "Ga": 0.0}, "threshold_shift_V": -0.476, "largest_force_left_eV_per_angstrom": 0.061, "dopants": {"Ga": {"effective_coordination_number": 3.87, "oxygen_bond_angstrom": 1.858, "share_of_its_oxygens_on_Si": 0.38, "share_of_its_oxygens_on_Hf": 0.62}, "Li": {"effective_coordination_number": 2.61, "oxygen_bond_angstrom": 1.93, "share_of_its_oxygens_on_Si": 0.45, "share_of_its_oxygens_on_Hf": 0.73}}, "Si_O_Si_bridges": 42, "oxygens_on_one_Si": 12, "O_O_bonds": 0}, "structure_from_the_learned_potentials": {"cell_angstrom": [10.5, 10.5, 28.0], "elements": "Si O Si O Si O Si Si O O O Si O Si O O O Si O O O O Si O Si O O O O Si O O O O O O Si Si Si Si Si O O O O O Si O O O O O O O O O Si O O O Si Si O O O Si O Si O O Si Si O O Hf Hf O O Hf O Hf O O O O Hf Hf O Hf O Hf O O Hf O O O O O Hf O Hf O O O O Hf O O O O Hf O O Hf O O Hf Hf O O Hf O Hf Hf O Hf O O O Hf O O O Hf O O O O O O Hf Hf O Li O O Li Ga O Li O O O Ga O Li Ga O Ga", "tags": "0101000011111101111111011001100100101110100001111000001000010100110100101212211221211221122211122111212111112212111122111222121212212212221212221111111111111111", "positions_angstrom": [[3.743, 9.258, 7.234], [3.684, 4.017, 10.377], [0.996, 9.025, 6.392], [0.511, 1.319, 14.459], [5.669, 6.847, 7.4], [3.729, 0.395, 7.448], [1.188, 6.043, 6.073], [9.689, 3.949, 5.842], [1.859, 0.797, 12.386], [5.176, 8.91, 10.476], [7.964, 6.651, 13.568], [7.228, 2.576, 9.629], [2.662, 9.224, 11.048], [0.455, 4.512, 11.499], [6.398, 7.084, 8.825], [9.369, 9.86, 9.828], [6.876, 1.838, 13.817], [4.457, 4.949, 14.177], [0.208, 4.482, 9.875], [8.35, 2.248, 10.724], [5.381, 2.525, 16.361], [0.402, 3.074, 12.279], [3.985, 4.706, 6.194], [9.735, 0.767, 12.211], [0.498, 1.549, 12.861], [5.349, 4.508, 5.269], [6.988, 3.467, 7.102], [5.91, 2.444, 10.691], [3.583, 6.727, 10.559], [10.188, 5.199, 8.507], [9.614, 4.097, 7.469], [2.962, 8.859, 14.422], [8.946, 6.193, 8.792], [3.477, 3.138, 6.433], [1.878, 5.179, 11.826], [4.702, 2.614, 8.515], [3.785, 2.625, 15.889], [8.211, 5.63, 12.326], [2.363, 0.283, 10.932], [4.295, 1.884, 7.13], [4.366, 2.603, 10.094], [2.595, 9.152, 6.085], [4.532, 5.652, 7.445], [8.241, 4.316, 5.136], [0.747, 9.041, 8.003], [3.572, 1.303, 10.559], [3.758, 8.343, 10.186], [7.521, 6.371, 11.016], [9.801, 5.473, 12.099], [8.18, 1.117, 6.098], [0.695, 7.567, 5.726], [9.844, 1.242, 8.108], [0.072, 10.287, 5.904], [0.232, 5.026, 5.256], [1.227, 0.528, 9.79], [2.716, 5.594, 5.669], [6.854, 4.629, 5.951], [5.634, 1.477, 6.318], [7.288, 1.22, 8.509], [3.74, 6.237, 14.712], [9.772, 1.103, 6.456], [9.245, 9.915, 11.441], [5.046, 8.304, 6.897], [3.22, 8.6, 8.627], [7.212, 4.273, 9.43], [7.475, 5.912, 9.447], [6.85, 6.189, 6.461], [0.075, 10.38, 8.871], [0.929, 5.877, 7.684], [10.278, 2.436, 5.658], [3.413, 5.324, 11.33], [7.044, 1.832, 7.013], [5.541, 7.503, 16.342], [2.971, 3.138, 20.851], [3.48, 10.04, 18.631], [1.722, 6.63, 22.437], [5.825, 4.884, 22.861], [5.748, 10.051, 17.878], [0.156, 10.133, 18.627], [0.576, 4.88, 22.864], [1.723, 3.132, 22.437], [7.004, 2.19, 18.629], [8.22, 3.131, 20.852], [3.129, 9.391, 16.825], [8.524, 7.407, 16.585], [9.634, 8.38, 21.333], [6.972, 3.132, 22.438], [3.33, 6.636, 17.374], [1.841, 3.048, 18.763], [0.578, 8.38, 22.858], [4.385, 8.384, 21.333], [5.5, 10.134, 21.048], [4.391, 4.897, 19.26], [1.906, 10.2, 15.259], [8.344, 3.114, 16.264], [0.578, 1.382, 22.86], [8.219, 6.635, 20.851], [7.493, 9.364, 14.83], [4.422, 1.442, 19.217], [7.006, 8.886, 16.694], [3.019, 4.886, 22.809], [8.749, 6.767, 18.59], [0.248, 6.628, 21.048], [3.088, 1.244, 15.617], [4.283, 8.23, 19.264], [9.428, 1.308, 19.247], [7.176, 0.272, 19.056], [8.37, 10.083, 17.704], [0.25, 3.132, 21.047], [2.969, 10.131, 20.85], [0.069, 8.254, 14.638], [9.635, 4.88, 21.334], [9.185, 4.876, 19.131], [6.456, 4.89, 17.855], [8.864, 8.407, 13.659], [3.622, 3.597, 14.627], [8.27, 1.386, 22.809], [1.721, 10.13, 22.434], [2.021, 6.773, 18.838], [1.764, 0.904, 18.728], [6.941, 7.655, 18.572], [9.635, 1.383, 21.334], [5.827, 1.382, 22.863], [6.971, 6.633, 22.436], [5.284, 3.268, 18.373], [3.02, 8.382, 22.808], [5.258, 6.556, 18.246], [3.019, 1.384, 22.802], [9.587, 8.43, 19.298], [8.266, 4.883, 22.806], [4.385, 4.884, 21.334], [0.294, 6.751, 17.664], [8.27, 8.383, 22.809], [8.219, 10.134, 20.852], [8.842, 3.125, 18.23], [5.499, 3.133, 21.049], [2.97, 6.633, 20.851], [5.828, 8.385, 22.86], [0.416, 9.731, 16.705], [0.246, 10.131, 21.048], [1.676, 8.796, 19.02], [4.387, 1.382, 21.332], [6.973, 10.133, 22.438], [5.498, 6.634, 21.046], [10.181, 2.453, 15.733], [0.239, 2.932, 17.591], [10.051, 8.681, 12.084], [6.76, 8.428, 10.875], [6.821, 3.086, 15.212], [4.462, 5.058, 12.547], [6.722, 10.469, 13.491], [7.77, 9.615, 12.089], [5.967, 4.696, 14.781], [1.516, 4.893, 19.235], [3.694, 7.741, 15.722], [3.298, 3.257, 17.361], [6.897, 6.233, 15.233], [7.411, 2.523, 12.256], [7.565, 4.242, 12.687], [10.35, 7.933, 16.366]]}, "structure_after_r2SCAN": {"cell_angstrom": [10.5, 10.5, 28.0], "elements": "Si O Si O Si O Si Si O O O Si O Si O O O Si O O O O Si O Si O O O O Si O O O O O O Si Si Si Si Si O O O O O Si O O O O O O O O O Si O O O Si Si O O O Si O Si O O Si Si O O Hf Hf O O Hf O Hf O O O O Hf Hf O Hf O Hf O O Hf O O O O O Hf O Hf O O O O Hf O O O O Hf O O Hf O O Hf Hf O O Hf O Hf Hf O Hf O O O Hf O O O Hf O O O O O O Hf Hf O Li O O Li Ga O Li O O O Ga O Li Ga O Ga", "tags": "0101000011111101111111011001100100101110100001111000001000010100110100101212211221211221122211122111212111112212111122111222121212212212221212221111111111111111", "positions_angstrom": [[3.743, 9.258, 7.234], [3.696, 4.093, 10.338], [0.996, 9.025, 6.392], [0.361, 1.468, 14.422], [5.669, 6.847, 7.4], [3.729, 0.395, 7.448], [1.188, 6.043, 6.073], [9.689, 3.949, 5.842], [1.795, 0.863, 12.394], [5.166, 8.985, 10.462], [7.994, 6.765, 13.59], [7.206, 2.593, 9.626], [2.665, 9.291, 11.061], [0.445, 4.58, 11.486], [6.398, 7.084, 8.825], [9.345, 9.862, 9.802], [6.721, 1.977, 13.784], [4.346, 5.117, 14.127], [0.209, 4.498, 9.87], [8.318, 2.322, 10.742], [5.199, 2.741, 16.318], [0.353, 3.141, 12.236], [3.985, 4.706, 6.194], [9.706, 0.797, 12.16], [0.424, 1.63, 12.823], [5.349, 4.508, 5.269], [6.988, 3.467, 7.102], [5.881, 2.479, 10.691], [3.564, 6.796, 10.528], [10.188, 5.199, 8.507], [9.614, 4.097, 7.469], [2.837, 9.072, 14.394], [8.946, 6.193, 8.792], [3.477, 3.138, 6.433], [1.878, 5.226, 11.8], [4.702, 2.614, 8.515], [3.606, 2.833, 15.84], [8.237, 5.723, 12.36], [2.33, 0.342, 10.947], [4.295, 1.884, 7.13], [4.345, 2.656, 10.09], [2.595, 9.152, 6.085], [4.532, 5.652, 7.445], [8.241, 4.316, 5.136], [0.747, 9.041, 8.003], [3.514, 1.389, 10.574], [3.75, 8.407, 10.189], [7.519, 6.39, 11.026], [9.817, 5.564, 12.087], [8.18, 1.117, 6.098], [0.695, 7.567, 5.726], [9.844, 1.242, 8.108], [0.072, 10.287, 5.904], [0.232, 5.026, 5.256], [1.206, 0.545, 9.788], [2.716, 5.594, 5.669], [6.854, 4.629, 5.951], [5.634, 1.477, 6.318], [7.288, 1.22, 8.509], [3.594, 6.397, 14.632], [9.772, 1.103, 6.456], [9.195, 9.948, 11.408], [5.046, 8.304, 6.897], [3.22, 8.6, 8.627], [7.18, 4.293, 9.416], [7.475, 5.919, 9.456], [6.85, 6.189, 6.461], [0.068, 10.378, 8.865], [0.929, 5.877, 7.684], [10.278, 2.436, 5.658], [3.401, 5.396, 11.288], [7.044, 1.832, 7.013], [5.323, 7.76, 16.298], [2.706, 3.46, 20.818], [3.238, 10.338, 18.576], [1.458, 6.952, 22.405], [5.561, 5.207, 22.828], [5.482, 10.337, 17.84], [-0.059, 10.467, 18.637], [0.311, 5.203, 22.831], [1.458, 3.454, 22.404], [6.786, 2.495, 18.578], [7.956, 3.454, 20.819], [2.833, 9.625, 16.817], [8.319, 7.708, 16.541], [9.37, 8.702, 21.3], [6.708, 3.455, 22.405], [3.1, 6.903, 17.306], [1.665, 3.37, 18.708], [0.314, 8.703, 22.825], [4.12, 8.706, 21.3], [5.235, 10.456, 21.015], [4.152, 5.192, 19.22], [1.707, 10.377, 15.228], [8.162, 3.333, 16.223], [0.313, 1.705, 22.828], [7.955, 6.958, 20.818], [7.292, 9.544, 14.766], [4.182, 1.774, 19.18], [6.766, 9.167, 16.638], [2.754, 5.208, 22.777], [8.534, 7.078, 18.567], [-0.016, 6.951, 21.015], [2.871, 1.464, 15.613], [4.017, 8.51, 19.222], [9.189, 1.622, 19.214], [6.908, 0.573, 19.002], [8.088, 10.39, 17.653], [-0.014, 3.455, 21.014], [2.704, 10.454, 20.817], [-0.043, 8.648, 14.675], [9.371, 5.203, 21.302], [8.943, 5.18, 19.09], [6.216, 5.191, 17.778], [8.744, 8.587, 13.669], [3.492, 3.768, 14.543], [8.005, 1.708, 22.776], [1.457, 10.453, 22.402], [1.812, 7.09, 18.797], [1.546, 1.226, 18.708], [6.711, 7.938, 18.506], [9.371, 1.705, 21.301], [5.562, 1.705, 22.83], [6.706, 6.956, 22.404], [5.073, 3.567, 18.309], [2.755, 8.705, 22.775], [5.03, 6.843, 18.2], [2.754, 1.706, 22.77], [9.319, 8.766, 19.269], [8.002, 5.206, 22.773], [4.12, 5.206, 21.301], [0.067, 7.089, 17.665], [8.006, 8.705, 22.777], [7.954, 10.456, 20.819], [8.643, 3.414, 18.179], [5.234, 3.455, 21.016], [2.705, 6.955, 20.818], [5.563, 8.708, 22.827], [0.175, 10.091, 16.723], [-0.018, 10.454, 21.015], [1.428, 9.105, 19.022], [4.122, 1.705, 21.299], [6.708, 10.455, 22.406], [5.234, 6.957, 21.013], [10.022, 2.663, 15.701], [0.047, 3.233, 17.565], [9.94, 8.691, 12.081], [6.752, 8.47, 10.821], [6.661, 3.26, 15.15], [4.451, 5.182, 12.503], [6.55, 10.601, 13.394], [7.704, 9.711, 12.053], [5.844, 4.891, 14.755], [1.301, 5.208, 19.179], [3.499, 7.9, 15.64], [3.106, 3.544, 17.272], [6.809, 6.403, 15.25], [7.347, 2.652, 12.248], [7.621, 4.328, 12.787], [10.127, 8.306, 16.396]]}, "run_times": ["melt and quench of 2 cells with the learned potential PET-MAD, 64 runs (160 atoms): 3,092 to 6,317 s each on 4 vCPUs (AMD EPYC, Intel Xeon).", "r²SCAN relaxation, 128 runs (160 atoms): 94 to 675 s each on 16 vCPUs (AMD EPYC, Intel Xeon).", "HSE06 single point, 4 runs (160 atoms): 408 to 799 s each on 16 vCPUs (AMD EPYC, Intel Xeon)."]}